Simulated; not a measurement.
{"formula": "CuAuF6", "space_group": "R-3", "property": "phonon spectrum", "method": {"name": "harmonic phonons by finite displacements in r²SCAN", "program": "The DFT code for the forces and phonopy 4.13 for the interpolation, with our own scripts for the force constants and sums", "known_error": "In our tests of r²SCAN on magnetic insulators, mostly with a U, the highest optical frequency at Γ, without any longitudinal shift, was typically 1% from the measured one and at worst 35% (17 crystals), and the entropy, which lacks the spins' part, up to 22% too low (4)."}, "notes": ["The force constants are from frozen waves at 4 distinct wavevectors, on a superlattice that is at least 10 Å across.", "The LO–TO splitting is from Born charges and ε∞ found by perturbation theory with PBEsol+U, on the crystal as relaxed in PBEsol+U, with a U of 2.5 eV on Au and 7 eV on Cu, so the longitudinal modes and the highest frequency are less sure than the rest.", "The optical frequencies at Γ are without the shift of the longitudinal modes.", "The sums over the modes are given whether or not the crystal survives to each temperature, and leave out anharmonicity, thermal expansion and the spins' part.", "The forces are those of its calculated ferrimagnetic order at 0 K.", "An instability between the calculated wavevectors could be missed, as could a weak one to a uniform strain.", "The Debye temperature is that of a Debye spectrum with the same mean frequency, and can lie far from the usual one, which rests on the sound waves.", "The dispersion's lines are in the reciprocal axes of the conventional cell, and run from Γ up to the wave that doubles the primitive cell. A point with * is interpolated, which is least sure for the lowest branches, and can make a real mode imaginary. At ζ = 0 the longitudinal modes have their shift for that direction.", "Wavevectors q are in the reciprocal axes of the conventional cell.", "The values leave out spin–orbit coupling.", "The remaining notes are on the crystal's structure and ground state.", "r²SCAN can choose the wrong magnetic order, or give one to a crystal that really has none."], "caution": "Some of these results are doubtful; see the notes after them.", "structure": {"cell": {"a": 5.113, "c": 13.816}, "sites": [["Cu", "3a", 0, 0, 0], ["Au", "3b", 0, 0, 0.5], ["F", "18f", 0.0136, 0.3806, 0.7467]], "relaxed_in": "r²SCAN", "starting_structure": "a calculated one from the Open Quantum Materials Database"}, "values": {"has_imaginary_modes": false, "highest_frequency_cm-1": 577, "optical_frequencies_at_gamma_cm-1": [120, 120, 174, 178, 178, 198, 198, 208, 227, 229, 261, 261, 320, 320, 324, 343, 343, 426, 514, 517, 517], "highest_longitudinal_frequency_at_gamma_cm-1": 577, "frequencies_at_zone_boundary_cm-1": {"q = (0, 1/2, 1)": [65, 68, 97, 117, 123, 156, 165, 168, 171, 208, 215, 222, 235, 235, 264, 327, 331, 333, 335, 354, 418, 513, 515, 516], "q = (1/2, 0, 1/2)": [73, 87, 105, 112, 117, 138, 157, 161, 192, 192, 219, 227, 266, 279, 281, 295, 299, 323, 447, 450, 459, 461, 482, 523], "q = (0, 0, 3/2)": [86, 86, 107, 107, 112, 145, 178, 178, 184, 184, 199, 211, 281, 284, 284, 294, 294, 317, 450, 450, 458, 458, 477, 525]}, "dispersion_cm-1": {"(ζ, 0, 0)": {"ζ = 0": [0, 0, 0, 120, 120, 174, 178, 179, 198, 205, 208, 227, 229, 261, 261, 320, 324, 330, 343, 343, 426, 514, 517, 572], "ζ = 3/8*": [51, 69, 83, 118, 133, 143, 157, 172, 188, 195, 223, 225, 246, 272, 277, 295, 315, 325, 391, 422, 460, 482, 502, 531], "ζ = 3/4*": [56, 77, 100, 123, 127, 142, 163, 172, 179, 202, 207, 219, 251, 271, 282, 297, 309, 337, 366, 443, 455, 467, 511, 525], "ζ = 9/8*": [60, 69, 89, 120, 123, 156, 167, 172, 188, 194, 204, 214, 261, 270, 278, 299, 312, 322, 388, 418, 459, 479, 504, 535], "ζ = 3/2": [65, 68, 97, 117, 123, 156, 165, 168, 171, 208, 215, 222, 235, 235, 264, 327, 331, 333, 335, 354, 418, 513, 515, 516]}, "(ζ, ζ, 0)": {"ζ = 0": [0, 0, 0, 120, 120, 174, 178, 179, 198, 205, 208, 227, 229, 261, 261, 320, 324, 330, 343, 343, 426, 514, 517, 572], "ζ = 1/6*": [33, 56, 66, 124, 128, 151, 164, 176, 185, 198, 224, 227, 240, 272, 276, 296, 308, 335, 368, 411, 455, 483, 521, 537], "ζ = 1/4*": [51, 79, 94, 119, 128, 137, 155, 171, 179, 204, 222, 228, 240, 275, 279, 287, 314, 340, 370, 444, 457, 470, 509, 522], "ζ = 1/3*": [70, 82, 94, 118, 133, 137, 152, 163, 177, 210, 217, 228, 237, 261, 271, 296, 325, 343, 360, 404, 449, 487, 509, 520], "ζ = 1/2": [65, 68, 97, 117, 123, 156, 165, 168, 171, 208, 215, 222, 235, 235, 264, 327, 331, 333, 335, 354, 418, 513, 515, 516]}, "(0, 0, ζ)": {"ζ = 0": [0, 0, 0, 120, 120, 174, 178, 178, 198, 198, 208, 229, 238, 261, 261, 320, 320, 325, 343, 343, 426, 517, 517, 577], "ζ = 3/8*": [25, 25, 32, 121, 121, 173, 177, 177, 196, 196, 207, 223, 248, 264, 264, 313, 313, 325, 359, 359, 432, 513, 513, 572], "ζ = 3/4*": [50, 50, 65, 122, 122, 167, 176, 176, 190, 190, 204, 216, 263, 270, 270, 305, 305, 322, 389, 389, 446, 501, 501, 557], "ζ = 9/8*": [73, 73, 95, 115, 115, 156, 177, 177, 186, 186, 200, 212, 276, 278, 278, 298, 298, 319, 422, 422, 465, 481, 481, 537], "ζ = 3/2": [86, 86, 107, 107, 112, 145, 178, 178, 184, 184, 199, 211, 281, 284, 284, 294, 294, 317, 450, 450, 458, 458, 477, 525]}}, "density_of_states": {"bin_width_cm-1": 40, "percent_of_modes": [1, 7, 7, 14, 11, 12, 10, 7, 7, 4, 4, 4, 9, 3, 0]}, "mean_frequency_cm-1": 260, "mean_frequency_by_element_cm-1": {"Cu": 260, "Au": 155, "F": 278}, "debye_temperature_of_the_mean_frequency_K": 499, "widest_gap_cm-1": 0, "zero_point_energy_meV_per_atom": 48.4, "vibrational_free_energy_meV_per_atom": {"50 K": 48, "100 K": 46, "200 K": 33, "298 K": 11, "600 K": -96, "1000 K": -295}, "vibrational_entropy_J_per_K_mol_atoms": {"50 K": 2.1, "100 K": 7.1, "200 K": 17.3, "298 K": 25.3, "600 K": 41.4, "1000 K": 53.8}, "isochoric_heat_capacity_J_per_K_mol_atoms": {"50 K": 4.2, "100 K": 10.8, "200 K": 18.4, "298 K": 21.4, "600 K": 24.0, "1000 K": 24.6}, "isochoric_specific_heat_at_298_K_J_per_g_K": 0.458, "mean_on_site_force_constant_N_per_m": {"Cu": 310, "Au": 465, "F": 106}, "rms_displacement_along_one_axis_at_298_K_Å": {"Cu": 0.085, "Au": 0.082, "F": 0.121}, "rms_displacement_along_one_axis_at_0_K_Å": {"Cu": 0.038, "Au": 0.03, "F": 0.066}, "rms_displacement_by_axis_at_298_K_Å": {"Cu": {"c": 0.078, "perpendicular to c": 0.088}, "Au": {"c": 0.077, "perpendicular to c": 0.085}, "F": {"c": 0.122, "perpendicular to c": 0.12}}}, "ground_state": {"method": "r²SCAN", "program": "dft", "energy_above_hull_meV_per_atom": 41, "magnetic_order": "ferrimagnetic"}, "notes_on_the_results": {"notes": ["Those differ slightly, which adds to the error of any difference between the runs, and can by itself fail a check.", "The zone's boundary is listed only where a wave doubles the cell. The softest mode there has 62% of its kinetic energy on Au, 23% on F and 15% on Cu.", "The spectrum has no gap wider than 6 cm⁻¹.", "The remaining notes are on the crystal's structure and ground state.", "Without a U, the gap in r²SCAN of a compound with moments on an open d shell can be several times too narrow."]}, "run_times": {"this_property": ["r²SCAN single point (8 atoms, 8×8×8 k-mesh, spin-polarised): 23 s on 4 vCPUs (AMD EPYC).", "r²SCAN single point, 42 runs (spin-polarised): from 22 s (8 atoms, 8×8×8 k-mesh) to 65 s (16 atoms, 256 k-points) on 16 vCPUs (AMD EPYC), summing to 30 min.", "PBEsol+U single point, 2 runs (8 atoms, 98 k-points, spin-polarised): 10 to 20 s each on 4 vCPUs (AMD EPYC).", "PBEsol+U search for the lowest filling of the orbitals, 3 runs (8 atoms, 3×3×3 k-mesh, spin-polarised, light settings): 5 to 31 s each on 4 vCPUs (AMD EPYC), summing to 42 s.", "PBEsol+U single point, 8 runs (8 atoms, spin-polarised): from 7 s (48 k-points, light settings) to 22 s (98 k-points) on 4 vCPUs (AMD EPYC), summing to 99 s.", "PBEsol+U single point, 2 runs (8 atoms, spin-polarised): 14 s (384 k-points) and 19 s (432 k-points) on 16 vCPUs (AMD EPYC).", "PBEsol+U relaxation, 2 runs (8 atoms, spin-polarised): 28 s (180 k-points, 15 steps) and 43 s (432 k-points, 14 steps) on 16 vCPUs (AMD EPYC).", "PBEsol+U single point with band energies, 3 runs (8 atoms, 432 k-points, spin-polarised): from 12 s (bands at 53 k-points) to 20 s (bands at 658 k-points) on 16 vCPUs (AMD EPYC), summing to 44 s.", "PBEsol+U DFPT permittivity and Born charges with their ground state (8 atoms, 240 k-points, further k-points of its own for the field's response, spin-polarised): 49 s on 16 vCPUs (AMD EPYC).", "phonopy, phonon spectrum and thermal properties from given force constants (8 atoms): 5 s on 4 vCPUs (AMD EPYC).", "phonopy, phonon density of states from given force constants (8 atoms): 4 s on 4 vCPUs (AMD EPYC).", "phonopy, phonon dispersion from given force constants (8 atoms): 2 s on 4 vCPUs (AMD EPYC).", "Together these used 9.2 vCPU-hours."]}}